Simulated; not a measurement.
{"formula": "CaCu2O4", "space_group": "I4_1/a", "property": "point defect", "of": {"defect": "interstitial Ca"}, "method": {"name": "r²SCAN supercell at one k-point, searched from several starting structures in PBEsol, relaxed in VASP, given its energies by single points in our DFT code, corrected for its size, and set against HSE06's band edges", "program": "VASP 6.6.1 for the supercells' structures, with our DFT code for their energies, our DFT code for the band edges and the permittivity, and pydefect 0.10.1 for the correction", "known_error": "This sort of defect wasn't checked systematically, but donors' levels deeper than 0.1 eV were 0.4 eV from measured ones on average, and anion vacancies' 0.6 eV; formation energies were 0.5 eV off for Schottky and Frenkel pairs, nearly all in halides, and a like calculation of neutral oxygen vacancies was 0.8 eV off. All those tests but the oxygen vacancies' had VASP's energies for the supercells, and not our DFT code's. The cells weren't relaxed again in our DFT code, which would usually change the energies only slightly."}, "notes": ["Charges from +2 to 0 were calculated, in a supercell of 84 atoms whose images lie 10.2 Å apart. There, at one mean-value k-point, away from Γ, VASP relaxed ten defect structures with PBEsol, and then, with r²SCAN, the best at each charge that the defect held. A relaxation stops, often at its first step in the second functional, once it is predicted to gain under 4 meV more in the first or 8 meV in the second, and that gain is counted. One that runs out of steps may have up to 50 meV left. The size correction (after Kumagai and Oba) uses a static permittivity of 10.1 to 14.5 by axis.", "Each charge's spin was chosen at a k-point that splits degenerate levels, and in PBEsol unless another came close there, so a higher one may be the true one. Only its likeliest places were calculated, so a lower one may have been missed. Only the nearest neighbours are listed, so longer bonds may be left out.", "The remaining notes are on the crystal's structure and ground state.", "In our tests on oxides and fluorides of Cu or Ag that is beyond divalent, the gap in r²SCAN was typically 45 to 65% narrower than HSE06's, which may itself be too wide."], "caution": "Some of these results are doubtful; see the notes after them.", "values": {"host_band_gap_eV": 2.27, "stable_charges": null, "transition_levels": [{"charges": "+2/+1", "above_valence_band_eV": null, "below_conduction_band_eV": null}, {"charges": "+1/0", "above_valence_band_eV": null, "below_conduction_band_eV": null}], "formation_energy_with_fermi_level_at_valence_band_top_eV": {"+2": 1.88, "+1": null, "0": 5.07}, "formation_energy_with_fermi_level_in_mid_gap_eV": null, "growth_for_these_energies": {"chemical_potentials_from_elements_at_0_K_eV": {"Ca": -5.58}, "in_equilibrium_with": ["solid CaCu₃O₄ from the Materials Project", "solid Ca₂CuO₃ from the Materials Project"]}, "unpaired_electrons": {"+2": 0, "+1": 1, "0": 2}}, "structure": {"origin_choice": 2, "cell": {"a": 5.706, "c": 9.391}, "sites": [["Ca", "4a", 0, 0.25, 0.125], ["Cu", "8d", 0, 0, 0.5], ["O", "16f", 0.1423, 0.0246, 0.3257]], "relaxed_in": "r²SCAN", "starting_structure": "a calculated one from the Materials Project"}, "ground_state": {"method": "r²SCAN", "program": "our DFT code", "energy_above_hull_meV_per_atom": 0, "magnetic_order": "none"}, "notes_on_the_results": {"notes": ["Aligned by the mean electrostatic potential, HSE06's valence-band top lies 0.99 eV below r²SCAN's, and its conduction-band bottom 0.36 eV above r²SCAN's, whose gap is 0.91 eV with the supercell's settings. Unless it is said below, a deep level stays put while those edges move, so its depth changes by that edge's shift.", "The formation energies and levels are from single points in our DFT code with r²SCAN, at the same k-point, on the structures that VASP relaxed: the perfect cell's and the defect's at charges of +2, +1 and 0, and also as the trapped electron distorts it. The elements' energies are our DFT code's too, as the chemical potentials are. The structures, the spins, the orbitals that decide which states count and the relaxation that follows a capture are VASP's. So are r²SCAN's own gap and band edges above.", "At a charge of +2, it has 5 O at 2.12 to 2.32 Å, 1 Cu at 2.47 Å and 1 Ca at 2.55 Å, and one Ca atom has moved 0.9 Å away from it. At a charge of 0, with two unpaired electrons and 50% of the atoms' spin on two Cu, it has 6 O at 2.14 to 2.54 Å and 2 Cu at 2.40 Å, and 2 Cu atoms have moved 0.9 to 1.0 Å away from it. At a charge of +1 the defect has the localised electron. 32% of its orbital is on one Cu, with 34% in all on four O nearby. The Cu's 4 bonds to O, of 1.80 to 1.91 Å, lengthen by between 0.04 and 0.11 Å.", "By these energies the crystal can't form from O₂ at 1000 K and 1 bar (−1.10 eV for O), so the growth that needs the least of that gas is taken, whether or not it is the best. From its element at 0 K, whatever else that would form, it costs 5.58 eV less.", "The following capture's numbers are only for information, and aren't settled, since the energy of one of its two charges isn't. At a charge of +1 the defect can capture a hole from the valence-band top, which frees 1.49 eV. The atoms then move, by 2.2 amu^½ Å in mass-weighted distance, and give 0.23 eV to phonons, so the emission peaks at 1.26 eV. Of that relaxation, 0.06 eV is the correction for the cell's size, mostly for the ions' polarisation beyond it. The motion and its forces are only those within the cell. By the forces that set off that motion, the phonons' mean energy is 45 meV, and so the Huang–Rhys factor is 5.2. That makes the band 0.24 eV wide at half its height in the cold, and 0.29 eV at 300 K. The two states' parabolas cross 1.7 eV up, which is the classical barrier to capture without light. Any error in HSE06's gap passes into these energies.", "No run was made at a negative charge, since the search stops where PBEsol shows no level of the defect's own for more electrons, so such a state isn't ruled out.", "At a charge of +1 the electron is loosely trapped. In our tests such ones came out up to 1.1 eV deeper than in HSE06, so that charge's energy and levels aren't settled. That charge may be the lowest in mid-gap, so the energy there isn't settled.", "These numbers aren't settled, and are only for information. The charges that came out stable are +2, +1 and 0. With the Fermi level at the valence-band top, the formation energy came out at 3.37 eV at a charge of +1. A localised carrier's energy is from an orbital of the distorted cell without it, and moves with its band edge from r²SCAN to HSE06. Counted from the valence-band top, the runs put the level (+2/+1) at 1.49 eV and the level (+1/0) at 1.69 eV. In mid-gap the formation energy came out at 4.15 eV.", "The remaining notes are on the crystal's structure and ground state.", "Learned potentials relaxed some other structures of this formula and put them higher, and DFT didn't calculate them, so one may still be lower."]}, "run_times": {"this_property": ["Our DFT code, r²SCAN single point, 6 runs: from 4 s (14 atoms, 4×4×4 k-mesh) to 67 s (85 atoms, 1 k-point, spin-polarised, charged cell) on 4 vCPUs, summing to 3.4 min.", "Our DFT code, HSE06 single point with band energies (14 atoms, 5×5×5 k-mesh, bands at 2 k-points): 71 s on 16 vCPUs (AMD EPYC).", "Our DFT code, r²SCAN single point with band energies, 2 runs (14 atoms, 5×5×5 k-mesh): 11 s (bands at 16 k-points) and 27 s (bands at 4 k-points) on 4 vCPUs.", "Our DFT code, r²SCAN DFPT Γ-point phonons, permittivity and Born charges with their ground state (14 atoms, 144 k-points, further k-points of its own for the field's response): 92 s on 16 vCPUs (AMD EPYC).", "pydefect, finite-size charge corrections, 14 runs: 2 to 4 s each on 4 vCPUs (AMD EPYC), summing to 41 s.", "Its runs, timed or not, include those on the perfect crystal, and any on an element, but not those behind its hull of competing phases."]}}